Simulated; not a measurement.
{"material": "amorphous Zr₇₂Si₂₈ oxide", "family": "optical oxide films and glasses", "design": {"base": "Zr", "second": "Si", "second_percent": 28, "third": null, "third_percent": 0, "fourth": null, "fourth_percent": 0}, "nominal_atomic_percent": {"O": 66.67, "Si": 9.33, "Zr": 24.0}, "method": "One cell of this glass, which learned potentials quenched from the melt and DFT then relaxed. One cell's values scatter about the glass's. Springs kept the hot anions from pairing. So fast a quench leaves more disorder than a real glass has, and the composition may really crystallise or unmix. VASP then calculated the cells in r²SCAN+rVV10 at one k-point, without spin. A learned potential proposes how the ions follow a strain or a field, and directions in which it slides are pinned. That can leave one cell's modulus a fifth too high. The moduli are Voigt's averages, an upper bound. Neighbours are counted within 1.32 times the cation's usual distance to its three nearest anions, and their means are over the cations. The mean bond length averages each kind of bond's median. The formation energy is from the elements' crystals and molecules, with no correction. The electrons' responses are plain r²SCAN's. The spectrum is of independent electrons on a finer mesh, with the empty bands raised by HSE06's shift. Tauc's line is fitted where α is 30,000 to 200,000 per cm, and no gap is given where it ends well below the cells' lowest transitions. The index is at 633 nm, from ε∞ in a finite field, with that spectrum's dispersion.", "check_against_measurements": {"summary": "Against measurements on dense films and bulk glasses of oxides and oxynitrides, this method's mean error, and its root-mean-square error in a change, were: density 1% low and 5% (45 cases); Young's modulus 18% low and 21% (29 cases); index 1% high and 3% (34 cases); dielectric constant κ 3% low and 37% (76 cases); Tauc gap 13% low and 23% (31 cases, and 1 with no value). Over amorphous materials of all sorts, they were 1% high and 2% for 50 bond lengths, and 1% high and 13% for 53 coordination numbers. No formation energy or thermal conductivity was compared.", "properties": {"density": {"bar": "met", "least_change_taken_as_resolved": "12%"}, "Young's modulus": {"bar": "missed, with an error in a change of 21% (23% among films), against a bar of 11% and 64% for predicting no change", "least_change_taken_as_resolved": "26%"}, "refractive index": {"bar": "missed, with an error in a change of 4.1% among films, against a bar of 3.5% and 19% for predicting no change", "least_change_taken_as_resolved": "7%"}, "dielectric constant κ": {"bar": "missed, with an error in a change of 37% (45% among films), against a bar of 15% and 90% for predicting no change", "least_change_taken_as_resolved": "57%"}, "Tauc gap": {"bar": "missed, with an error in a change of 23%, against a bar of 9% and 39% for predicting no change", "least_change_taken_as_resolved": "26%"}, "mean bond length": {"bar": "missed, with an error in a change of 2.7% among films, against a bar of 2% and 22% for predicting no change", "least_change_taken_as_resolved": "4%"}, "mean coordination number": {"bar": "missed, with an error in a change of 13% (15% among films), against a bar of 10% and 69% for predicting no change", "least_change_taken_as_resolved": "17%"}}}, "known_limit": "In the comparison with measurements, five of nine films with much La or Zr had a calculated κ of 1.6 to 1.8 times the measured one, though two of LaLuO₃ had a third too little. So a rise in κ that comes from adding either may not be real.", "atoms_in_the_cell": {"O": 68, "Si": 10, "Zr": 24}, "density_g_per_cm3": 4.217, "mean_coordination": 5.559, "mean_bond_length_angstrom": 2.02, "formation_energy_ev_per_atom": -3.403, "static_dielectric_constant": 13.47, "refractive_index": 1.922, "tauc_gap_ev": 5.295, "electronic_dielectric_constant": 3.588, "hse06_gap_between_levels_at_gamma_ev": 4.789, "failures": ["It gave no elastic constants. They came out unstable, which this method's noise can cause."], "structure_from_the_learned_potential": {"cubic_cell_side_angstrom": 11.233, "positions_angstrom": {"O": [[0.301, 2.145, 3.706], [9.812, 5.013, 5.828], [4.058, 2.844, 3.098], [3.733, 6.081, 2.782], [6.234, 7.071, 10.455], [7.925, 8.957, 9.686], [5.562, 9.619, 6.447], [1.118, 4.062, 8.505], [9.604, 11.026, 9.142], [7.374, 5.511, 4.552], [0.171, 6.742, 8.425], [5.208, 6.363, 5.463], [4.959, 9.339, 10.065], [3.889, 5.258, 9.422], [8.674, 5.712, 9.81], [3.113, 4.237, 0.83], [3.099, 7.172, 0.078], [8.341, 2.333, 10.074], [4.241, 4.016, 6.643], [6.156, 7.565, 1.668], [8.022, 9.554, 1.522], [1.965, 3.616, 4.905], [9.257, 1.408, 1.171], [5.584, 7.507, 8.014], [0.66, 5.06, 2.639], [8.863, 6.426, 1.383], [6.769, 10.876, 3.689], [5.545, 10.644, 1.198], [6.913, 5.368, 7.783], [2.138, 2.345, 7.042], [0.37, 5.862, 0.072], [3.02, 2.381, 9.313], [4.205, 8.448, 4.314], [3.795, 1.534, 5.357], [1.354, 11.124, 4.402], [7.075, 11.022, 8.279], [6.211, 5.055, 2.241], [5.641, 2.78, 8.576], [9.505, 4.105, 3.247], [2.883, 6.686, 7.201], [8.295, 3.875, 1.043], [8.001, 10.471, 5.961], [1.138, 5.841, 5.348], [6.226, 3.16, 4.661], [10.436, 3.582, 11.105], [1.384, 8.459, 5.622], [4.524, 2.119, 0.518], [7.806, 3.29, 6.736], [6.35, 4.353, 10.526], [2.349, 1.692, 1.741], [3.132, 8.803, 8.516], [2.56, 9.713, 1.767], [7.426, 11.127, 10.821], [2.914, 10.87, 10.458], [1.612, 7.642, 3.191], [6.797, 1.933, 2.561], [10.232, 2.586, 5.777], [10.507, 7.297, 4.362], [3.845, 0.114, 3.311], [10.75, 0.129, 6.739], [0.607, 9.824, 8.455], [7.812, 8.439, 4.289], [9.348, 10.807, 3.826], [8.615, 7.522, 7.026], [5.989, 0.955, 6.215], [9.68, 3.88, 8.229], [0.498, 1.322, 8.917], [4.076, 11.227, 8.143]], "Si": [[9.104, 2.662, 0.196], [8.088, 10.592, 9.457], [7.988, 10.045, 4.387], [3.768, 10.167, 9.311], [1.58, 2.46, 8.556], [10.989, 11.197, 8.324], [6.623, 10.788, 6.758], [3.517, 2.851, 1.574], [0.862, 7.264, 4.582], [9.382, 3.659, 6.646]], "Zr": [[5.381, 6.819, 3.353], [4.221, 1.784, 7.315], [7.545, 7.145, 8.644], [7.463, 3.778, 3.117], [6.13, 4.603, 6.072], [4.511, 3.555, 10.167], [4.461, 7.955, 6.416], [6.547, 9.075, 0.27], [0.002, 4.118, 4.38], [10.711, 0.656, 4.863], [2.355, 1.753, 3.922], [5.485, 1.269, 4.124], [10.798, 5.2, 9.522], [2.375, 4.637, 6.642], [7.67, 0.224, 1.643], [2.239, 6.11, 1.485], [7.142, 5.806, 0.598], [2.624, 9.579, 3.662], [7.532, 3.715, 8.914], [3.636, 0.0, 1.059], [10.222, 5.032, 1.435], [1.302, 8.142, 7.679], [4.243, 7.173, 9.662], [8.767, 6.888, 5.193]]}}, "structure_relaxed_by_dft": {"cubic_cell_side_angstrom": 11.19, "positions_angstrom": {"O": [[0.286, 2.154, 3.683], [9.789, 5.024, 5.809], [4.032, 2.859, 3.115], [3.755, 6.09, 2.732], [6.164, 7.003, 10.359], [7.875, 8.903, 9.669], [5.485, 9.606, 6.341], [1.119, 4.041, 8.509], [9.543, 10.967, 9.084], [7.288, 5.56, 4.52], [0.113, 6.713, 8.378], [5.051, 6.312, 5.443], [4.903, 9.275, 10.024], [3.885, 5.154, 9.372], [8.618, 5.686, 9.791], [3.095, 4.237, 0.824], [3.042, 7.135, 11.175], [8.363, 2.304, 10.029], [4.236, 3.952, 6.648], [6.136, 7.509, 1.617], [7.964, 9.494, 1.533], [1.966, 3.597, 4.925], [9.266, 1.385, 1.186], [5.533, 7.524, 7.907], [0.663, 5.084, 2.666], [8.833, 6.409, 1.411], [6.684, 10.818, 3.67], [5.514, 10.61, 1.176], [6.811, 5.328, 7.798], [2.134, 2.327, 7.041], [0.354, 5.87, 0.087], [3.006, 2.334, 9.318], [4.273, 8.429, 4.219], [3.766, 1.484, 5.344], [1.327, 11.069, 4.358], [7.015, 10.93, 8.233], [6.193, 5.016, 2.199], [5.643, 2.708, 8.566], [9.462, 4.148, 3.278], [2.888, 6.619, 7.362], [8.307, 3.849, 1.041], [7.961, 10.382, 5.909], [1.195, 5.849, 5.375], [6.198, 3.168, 4.644], [10.453, 3.558, 11.074], [1.738, 8.417, 5.62], [4.52, 2.104, 0.571], [7.768, 3.31, 6.693], [6.351, 4.289, 10.504], [2.312, 1.711, 1.743], [3.082, 8.782, 8.472], [2.6, 9.633, 1.723], [7.393, 11.1, 10.776], [2.867, 10.854, 10.399], [1.624, 7.624, 3.177], [6.791, 1.923, 2.559], [10.195, 2.58, 5.754], [10.579, 7.525, 4.621], [3.824, 0.134, 3.27], [10.688, 0.107, 6.68], [0.596, 9.783, 8.406], [7.76, 8.374, 4.214], [9.248, 10.792, 3.742], [8.512, 7.516, 6.966], [5.995, 0.972, 6.184], [9.641, 3.87, 8.198], [0.469, 1.306, 8.883], [4.074, 11.161, 8.1]], "Si": [[9.122, 2.632, 0.199], [8.035, 10.535, 9.415], [7.919, 9.983, 4.324], [3.729, 10.12, 9.273], [1.57, 2.435, 8.559], [10.926, 11.149, 8.272], [6.581, 10.729, 6.702], [3.49, 2.865, 1.591], [0.978, 7.281, 4.621], [9.349, 3.657, 6.615]], "Zr": [[5.426, 6.778, 3.342], [4.219, 1.763, 7.293], [7.457, 7.112, 8.599], [7.438, 3.768, 3.102], [6.079, 4.618, 6.047], [4.517, 3.49, 10.155], [4.348, 7.966, 6.329], [6.484, 9.028, 0.261], [0.03, 4.111, 4.38], [10.641, 0.642, 4.805], [2.33, 1.753, 3.923], [5.458, 1.278, 4.112], [10.743, 5.186, 9.503], [2.383, 4.608, 6.693], [7.655, 0.214, 1.633], [2.239, 6.139, 1.472], [7.133, 5.785, 0.559], [2.672, 9.556, 3.625], [7.506, 3.663, 8.88], [3.609, 0.015, 1.035], [10.196, 5.02, 1.44], [1.28, 8.098, 7.668], [4.175, 7.091, 9.519], [8.774, 6.887, 5.165]]}}, "run_times": ["melt and quench on the learned potential PET-MAD-S 1.6, 6 runs (99 to 102 atoms): 7,022 to 9,393 s each on 4 vCPUs (AMD EPYC).", "r²SCAN+rVV10 relaxation in VASP, 6 runs (99 to 102 atoms): 268 to 1,523 s each on 16 vCPUs (AMD EPYC, Intel Xeon).", "r²SCAN response to a field in VASP, 4 runs (99 to 102 atoms): 900 to 1,843 s each on 16 vCPUs (AMD EPYC, Intel Xeon).", "r²SCAN+rVV10 force constants in VASP, 4 runs (99 to 102 atoms): 480 to 949 s each on 16 vCPUs (AMD EPYC, Intel Xeon).", "r²SCAN+rVV10 elastic constants in VASP, 5 runs (99 to 102 atoms): 573 to 1,002 s each on 16 vCPUs (AMD EPYC, Intel Xeon).", "HSE06 levels in VASP, 4 runs (99 to 102 atoms): 147 to 242 s each on 16 vCPUs (Intel Xeon).", "r²SCAN optical spectrum in VASP, 4 runs (99 to 102 atoms): 529 to 1,026 s each on 16 vCPUs (AMD EPYC, Intel Xeon).", "r²SCAN+rVV10 elastic constants in VASP, with no result: 1,615 s on 16 vCPUs (AMD EPYC).", "r²SCAN response to a field in VASP (again, by damped steps, as the Born charges had missed their sum rule) (99 atoms): 1,563 s on 16 vCPUs (Intel Xeon)."]}